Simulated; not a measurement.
{"formula": "TaMnNi", "space_group": "Imma", "property": "orbital make-up of the electronic states", "method": {"name": "r²SCAN, with Löwdin's projections of the states", "program": "our DFT code", "known_error": "In our tests on 61 crystals, our DFT code and VASP agreed within 0.05 eV on a centre and 1 point on a share nine times in ten, but another choice of orbitals often changes a share by 10 to 60% of itself, and typically moves a centre by 0.1 eV, or by 0.3 for an early metal's d and 0.7 for a metal's p."}, "notes": ["Our DFT code projects the states on free atoms' orbitals, made orthogonal by Löwdin's method, and our own script averages over energy, so counts and shares are approximate.", "A shell's centre is the mean energy of the middle 80% of its filled states, over all its element's atoms, and its marks are the means around their 10% and 90% points. Its count includes its share of the bonds, so a formally empty shell has one too.", "Energies are from the Fermi level, and states are counted down to −12 eV, or −17 for Ta 5d. A shell may have gaps between its marks, so its centre is a mean and needn't be a level. Weight in a distant band can pull a mark far out, and the centre too.", "Densities of states are of both spins, and are converged to about 5%, except beside narrow peaks and in dips. Those at the Fermi level are averaged over about 0.1 eV, so beside a steep edge they take in its tail.", "The rest of the states lies in shells that aren't named, such as most elements' outer s, or in no orbital, as between the atoms. Most metals' empty p shells aren't projected on, so their neighbours' counts and shares take in part of that weight.", "These states are calculated without spin–orbit coupling, which would split Ta 5d.", "The remaining notes are on the crystal's structure and ground state.", "r²SCAN can give a metal moments that are too large, or that the real one lacks, and can choose the wrong order."], "caution": "The crystal's structure or ground state is in some doubt; see the notes after the results.", "values": {"filled_shells": {"Ta 5d": {"electrons_per_atom": 4.1, "centre_eV": -2.37, "lower_mark_eV": -4.9, "upper_mark_eV": -0.3}, "Mn 3d": {"electrons_per_atom": 5.7, "centre_eV": -2.91, "lower_mark_eV": -4.7, "upper_mark_eV": -0.8}, "Ni 3d": {"electrons_per_atom": 8.7, "centre_eV": -2.54, "lower_mark_eV": -4.1, "upper_mark_eV": -1.0}}, "states_at_the_fermi_level_per_eV_per_atom": 1.03, "mean_states_per_eV_per_atom_in_ranges_from_the_fermi_level": {"−1.5 to 0 eV": 1.01, "−0.3 to 0 eV": 1.08, "0 to 0.3 eV": 0.98, "0 to 1.5 eV": 0.94}, "shares_at_the_fermi_level_percent": {"Ta 5d": 42, "Ni 3d": 27, "Mn 3d": 22, "the rest": 9}, "states_at_the_fermi_level_per_eV_per_atom_of_its_element": {"Ta 5d": 1.29, "Mn 3d": 0.67, "Ni 3d": 0.84}}, "structure": {"cell": {"a": 4.804, "b": 4.872, "c": 6.887}, "sites": [["Ta", "4e", 0, 0.25, 0.6227], ["Mn", "4c", 0.25, 0.25, 0.25], ["Ni", "4a", 0, 0, 0]], "relaxed_in": "r²SCAN", "starting_structure": "a calculated one from the Alexandria database"}, "ground_state": {"method": "r²SCAN", "program": "our DFT code", "energy_above_hull_meV_per_atom": 66, "magnetic_order": "antiferromagnetic"}, "notes_on_the_results": {"notes": ["Within 1.5 eV of the Fermi level the density of states, per eV and atom and averaged over about 0.1 eV, is highest (1.33) at the lower end of that range. Within 1.5 eV of the Fermi level it is lowest (0.76) at +0.70 eV.", "The remaining notes are on the crystal's structure and ground state.", "In its magnetic order, a distortion shifts atoms by up to 0.01 Å, which is averaged out in the structure that is given."]}, "run_times": {"this_property": ["Our DFT code, r²SCAN single point with density of states (12 atoms, 9×9×9 k-mesh, 16×16×16 k-mesh for the density of states, spin-polarised): 1.7 min on 16 vCPUs (AMD EPYC)."]}}